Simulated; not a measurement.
{"formula": "La3Pt4Si4", "space_group": "Immm", "property": "relaxed structure and formation energy", "method": {"name": "r²SCAN", "program": "our DFT code", "known_error": "On alloys and other crystals with few anions or none in our tests, it missed measured formation enthalpies by 0.05 eV per atom and volumes by 1.5% on average. Its competing phases and elements may have used any of our builds. Put on one zero, their energies agreed within 0.13 meV per atom in nine of ten, but about one magnetic run in fifty ended in another state."}, "notes": ["A learned potential took the relaxation's first steps, and DFT finished it. No distortion of lower symmetry was looked for, except any that an order of spins or orbitals brings, so the crystal may be unstable against one.", "The values with spin–orbit coupling rest on a further run, with no atom moved. All the others leave it out. In our tests on six compounds, our DFT code and VASP differed by 0.01 eV per atom on average in the coupling's effect on the formation energy.", "The hull is built from a list of measured and predicted phases of these elements, in the same method. Most of those were relaxed by a learned potential and then loosely by DFT, which in a few left the potential's cell as it was.", "In our tests the cohesive energies of 22 transition metals missed by 0.4 eV per atom on average, and a compound carries its elements' errors in proportion.", "The states at the Fermi level are averaged over about 0.1 eV.", "A label such as La1 counts that element's sites, in the structure's order.", "The formation energy is relative to double hcp La, fcc Pt and diamond Si.", "Our list of phases has no other structure of this formula, so none was compared."], "structure": {"cell": {"a": 4.269, "b": 4.318, "c": 24.384}, "sites": [["La", "2a", 0, 0, 0], ["La", "4j", 0.5, 0, 0.1464], ["Pt", "4i", 0, 0, 0.2467], ["Pt", "4j", 0.5, 0, 0.4016], ["Si", "4i", 0, 0, 0.4503], ["Si", "4j", 0.5, 0, 0.3021]], "relaxed_in": "r²SCAN", "before_relaxation": {"source": "a calculated one from the Alexandria database", "space_group": "Immm", "cell": {"a": 4.289, "b": 4.303, "c": 24.486}, "sites": [["La", "2a", 0, 0, 0], ["La", "4j", 0.5, 0, 0.1465], ["Pt", "4i", 0, 0, 0.2475], ["Pt", "4j", 0.5, 0, 0.4023], ["Si", "4i", 0, 0, 0.4506], ["Si", "4j", 0.5, 0, 0.3025]]}}, "values": {"formation_energy_eV_per_atom": -1.2, "energy_above_hull_meV_per_atom": 21, "cohesive_energy_eV_per_atom": 6.03, "band_gap_eV": 0.0, "states_at_fermi_level_per_eV_per_atom": 0.59, "unenhanced_sommerfeld_coefficient_mJ_per_K2_per_mol_of_atoms": 1.39, "density_g_per_cm3": 9.68, "volume_Å3_per_atom": 20.43, "magnetic_order": "none", "formation_energy_with_spin_orbit_eV_per_atom": -1.189, "band_gap_with_spin_orbit_eV": 0.0, "states_at_fermi_level_with_spin_orbit_per_eV_per_atom": 0.59, "dimensions_of_bonding": 3, "is_polar": false, "nearest_neighbours_Å": {"Si–Si": 2.42, "Pt–Si": 2.43, "La–Si": 3.2, "La–Pt": 3.23}, "neighbours": {"La1": "4 Pt at 3.23 Å and 8 Si at 3.27 Å", "La2": "6 Si (2 at 3.20 and 4 at 3.29 Å) and 8 Pt (6 at 3.25 and 2 at 3.38 Å) [1 more Si at 3.79 Å]", "Pt1": "4 Si (2 at 2.47 and 2 at 2.52 Å), 4 Pt at 3.04 Å and 4 La (2 at 3.25 and 2 at 3.38 Å)", "Pt2": "3 Si (1 at 2.43 and 2 at 2.44 Å) and 6 La (2 at 3.23 and 4 at 3.25 Å)", "Si1": "1 Si at 2.42 Å, 2 Pt at 2.44 Å and 6 La (2 at 3.20 and 4 at 3.27 Å)", "Si2": "5 Pt (1 at 2.43, 2 at 2.47 and 2 at 2.52 Å) and 4 La at 3.29 Å [1 more La at 3.79 Å]"}, "lowest_mixture_of_other_formulas": [{"formula": "LaPtSi", "space_group": "I4_1md", "share_of_atoms": 0.545, "formation_energy_eV_per_atom": -1.249, "structure_is_from": "the Materials Project"}, {"formula": "LaPt2Si2", "space_group": "P4/nmm", "share_of_atoms": 0.455, "formation_energy_eV_per_atom": -1.189, "structure_is_from": "the Materials Project"}], "energy_above_that_mixture_meV_per_atom": 21}, "notes_on_the_results": {"notes": ["The relaxed crystal is itself among the listed phases, one built by analogy.", "No lower state came from starting with parallel spins."]}, "run_times": {"relaxation_and_ground_state": ["The learned potential PET-MAD, first guess at the structure, which DFT may not use (11 atoms): 8 s on 4 vCPUs (AMD EPYC).", "Our DFT code, r²SCAN single point, 5 runs (11 atoms): from 12 s (128 k-points, light settings) to 29 s (128 k-points, spin-polarised, light settings) on 4 vCPUs (AMD EPYC), summing to 99 s.", "Our DFT code, r²SCAN relaxation (11 atoms, 200 k-points, 6 steps): 11 s on 16 vCPUs (AMD EPYC).", "Our DFT code, r²SCAN single point with band energies (11 atoms, 200 k-points, bands at 204 k-points): 30 s on 16 vCPUs (AMD EPYC).", "Our DFT code, r²SCAN single point with density of states (11 atoms, 147 k-points, 1,176-point k-mesh for the density of states): 13 s on 16 vCPUs (AMD EPYC).", "Our DFT code, r²SCAN+SOC single point with density of states (11 atoms, 147 k-points, 1,176-point k-mesh for the density of states): 39 s on 16 vCPUs (AMD EPYC).", "Together these used 32 vCPU-minutes."]}}